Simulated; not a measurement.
{"formula": "C11H17CoNO7S2", "space_group": "C2/c", "property": "relaxed structure and formation energy", "method": {"name": "r²SCAN+rVV10", "program": "dft", "known_error": "On molecular and organic crystals with hydrogen in our tests, none with a Hubbard U, it put 14 formation energies 0.1 eV per atom below their measured enthalpies, and made volumes 5% too small, on average. Its competing phases and elements may have used any of our builds. Put on one zero, their energies agreed within 0.13 meV per atom in nine of ten, but about one magnetic run in fifty ended in another state."}, "notes": ["The hull is built from a list of measured and predicted phases of these elements, in the same method. Most of those were relaxed by a learned potential and then loosely by DFT, which in a few left the potential's cell as it was.", "In our tests the cohesive energies of 22 transition metals missed by 0.4 eV per atom on average, and a compound carries its elements' errors in proportion.", "The formation energy leaves out zero-point energy, which matters with so much hydrogen.", "The cohesive energy is relative to free atoms, and not to free molecules.", "An organic compound can lie far above the hull and still keep, since its bonds change only over high barriers.", "The groups are judged by their atoms' distances, and leave out bonds to metals.", "A label such as H1 counts that element's sites, in the structure's order.", "Our list of phases has no other structure of this formula, so none was compared.", "Without a U, the gap in r²SCAN+rVV10 of a compound with moments on an open d shell can be several times too narrow.", "r²SCAN+rVV10 can choose the wrong magnetic order, or give one to a crystal that really has none."], "caution": "Some of these results are doubtful; see the notes after them.", "structure": {"cell": {"a": 9.657, "b": 11.327, "c": 14.412, "beta": 104}, "sites": [["N", "4e", 0, 0.1485, 0.25], ["H", "4e", 0, 0.8114, 0.25], ["H", "8f", 0.0208, 0.3478, 0.6026], ["H", "8f", 0.0503, 0.2542, 0.9958], ["H", "8f", 0.0789, 0.452, 0.7871], ["H", "8f", 0.1353, 0.2392, 0.568], ["H", "8f", 0.1813, 0.0769, 0.6868], ["H", "8f", 0.179, 0.1102, 0.4283], ["H", "8f", 0.2011, 0.0199, 1.0034], ["H", "8f", 0.2197, 0.4851, 0.0961], ["Co", "4e", 0, 0.3247, 0.25], ["C", "4e", 0, 0.9071, 0.25], ["C", "8f", 0.0457, 0.2993, 0.5434], ["C", "8f", 0.0974, 0.0912, 0.2157], ["C", "8f", 0.1007, 0.0314, 0.7141], ["C", "8f", 0.1974, 0.1747, 0.1825], ["C", "8f", 0.2509, 0.4626, 0.5409], ["O", "4e", 0, 0.4983, 0.25], ["O", "8f", 0.1463, 0.3308, 0.3893], ["O", "8f", 0.168, 0.2833, 0.188], ["O", "8f", 0.2013, 0.3656, 0.8478], ["S", "8f", 0.0932, 0.4036, 0.463]], "relaxed_in": "r²SCAN+rVV10", "before_relaxation": {"source": "a measured one from the Crystallography Open Database", "space_group": "C2/c", "cell": {"a": 9.809, "b": 11.592, "c": 14.463, "beta": 103.87}, "sites": [["N", "4e", 0, 0.1462, 0.25], ["H", "4e", 0, 0.8305, 0.25], ["H", "8f", 0.0199, 0.3378, 0.5955], ["H", "8f", 0.032, 0.2506, 0.9885], ["H", "8f", 0.0634, 0.4646, 0.7788], ["H", "8f", 0.1251, 0.2487, 0.5695], ["H", "8f", 0.1688, 0.0685, 0.6926], ["H", "8f", 0.1925, 0.1033, 0.4349], ["H", "8f", 0.2108, 0.008, 0.9984], ["H", "8f", 0.2202, 0.4988, 0.0887], ["Co", "4e", 0, 0.3218, 0.25], ["C", "4e", 0, 0.9107, 0.25], ["C", "8f", 0.0455, 0.2972, 0.5443], ["C", "8f", 0.0975, 0.0905, 0.2172], ["C", "8f", 0.1011, 0.0294, 0.7157], ["C", "8f", 0.1981, 0.1725, 0.1847], ["C", "8f", 0.2445, 0.458, 0.5383], ["O", "4e", 0, 0.4946, 0.25], ["O", "8f", 0.1402, 0.3276, 0.3894], ["O", "8f", 0.1704, 0.2783, 0.1891], ["O", "8f", 0.2021, 0.3694, 0.844], ["S", "8f", 0.0894, 0.3986, 0.4632]]}}, "values": {"formation_energy_eV_per_atom": -0.443, "energy_above_hull_meV_per_atom": 210, "cohesive_energy_eV_per_atom": 4.56, "band_gap_eV": 1.57, "gap_is_direct": false, "least_direct_gap_eV": 1.58, "density_g_per_cm3": 1.73, "volume_Å3_per_atom": 9.81, "magnetic_order": "ferromagnetic", "kind_of_order_is_decided_in_this_method": false, "net_moment_μB_per_formula_unit": 3.0, "covalent_groups_of_non_metals_per_formula_unit": {"C7H3NO4": 1, "C2H6OS": 2, "H2O": 1}, "dimensions_of_bonding": 0, "is_polar": false, "nearest_neighbours_Å": {"H–O": 0.99, "H–C": 1.08, "C–O": 1.25, "N–C": 1.33, "O–S": 1.53, "Co–O": 1.97}, "neighbours": {"N": "2 C at 1.33 Å (122° apart) and 1 Co at 2.00 Å", "H1, H2, H3, H5, H6, H7, H8 and H9": "1 C at 1.08 to 1.09 Å", "H4": "1 O at 0.99 Å, facing 1 O at 1.62 Å (O–H···O 177°)", "Co": "5 O (1 at 1.97, 2 at 2.09 and 2 at 2.16 Å) and 1 N at 2.00 Å [CoO₅N octahedron, angles 77 to 103°]", "C1 and C4": "1 H at 1.08 Å and 2 C at 1.39 Å (C–C–C 118 to 120°)", "C2 and C6": "3 H at 1.09 Å and 1 S at 1.79 Å", "C3": "1 N at 1.33 Å and 2 C at 1.39 and 1.51 Å", "C5": "2 O at 1.25 and 1.27 Å (126° apart) and 1 C at 1.51 Å", "O1": "2 H at 0.99 Å (111° apart) and 1 Co at 1.97 Å", "O2": "1 S at 1.53 Å and 1 Co at 2.16 Å (S–O–Co 114°)", "O3": "1 C at 1.27 Å and 1 Co at 2.09 Å (C–O–Co 117°)", "O4": "1 C at 1.25 Å", "S": "1 O at 1.53 Å and 2 C at 1.79 Å"}, "lowest_mixture_of_other_formulas": [{"formula": "H2O", "space_group": "R-3", "share_of_atoms": 0.487, "formation_energy_eV_per_atom": -1.067, "structure_is_from": "the Materials Project"}, {"formula": "C", "share_of_atoms": 0.278}, {"formula": "(NH4)2S", "space_group": "Fm-3m", "share_of_atoms": 0.094, "formation_energy_eV_per_atom": -0.377, "structure_is_from": "OQMD"}, {"formula": "(NH4)2CO3·H2O", "space_group": "Pnma", "share_of_atoms": 0.073, "formation_energy_eV_per_atom": -0.855, "structure_is_from": "OQMD"}, {"formula": "CoS2", "space_group": "Pa-3", "share_of_atoms": 0.038, "formation_energy_eV_per_atom": -0.504, "structure_is_from": "the Materials Project"}, {"formula": "Co3S4", "space_group": "Fd-3m", "share_of_atoms": 0.03, "formation_energy_eV_per_atom": -0.559, "structure_is_from": "the Materials Project"}], "energy_above_that_mixture_meV_per_atom": 210}, "measured": ["Measured at 150 K: a = 9.809 Å, b = 11.592 Å, c = 14.463 Å and β = 103.87° (Felloni et al., CrystEngComm, 2010; COD 7211832). The relaxed volume is 4.2% smaller. In the measured cell, the relaxed fractional coordinates put every atom but H within 0.09 Å of its measured place, and every H within 0.23 Å. A measured place of H is often rough, above all where it was found with X-rays, which hardly see H and put it too near the atom that it is bonded to."], "notes_on_the_results": {"notes": ["DFT reaches this structure both by itself and after a learned potential has taken the relaxation's first steps. No distortion of lower symmetry was looked for, except any that an order of spins or orbitals brings, so the crystal may be unstable against one.", "The strongest bonds, judged by their lengths, form separate CoC₁₁O₇NH₁₇S₂ groups, and the shortest contact between those is H–O at 1.62 Å. Between atoms other than H it is O–O at 2.61 Å.", "The formation energy is relative to N₂ molecules, H₂ molecules, ferromagnetic fcc Co (lower in r²SCAN+rVV10 than its usual form), graphite, O₂ molecules and orthorhombic S₈.", "The magnetic order is undecided, since the lowest states are too close to rank with confidence. The spins lie 7.4 Å or more apart and hardly couple, so they would be paramagnetic at all but the lowest temperatures.", "The band gap is indirect, from the zone-boundary point k = (0.5, 0.5, 0) to Γ. Both edges of the gap belong to the minority spin. The least direct gap within one spin lies at a point near k = (0.17, 0, 0.17). Here k is in the reciprocal axes of the conventional cell."]}, "run_times": {"relaxation_and_ground_state": ["The learned potential PET-OMat, first guess at the structure, which DFT may not use (78 atoms): 43 s on 4 vCPUs (AMD EPYC).", "r²SCAN+rVV10 single point, 17 runs: from 9 s (78 atoms, 9 k-points, light settings) to 61 s (156 atoms, 6 k-points, spin-polarised, light settings) on 16 vCPUs, summing to 7.3 min.", "r²SCAN+rVV10 relaxation, 8 runs (78 atoms): from 27 s (12 k-points, spin-polarised, 2 steps) to 2.2 min (12 k-points, 13 steps) on 16 vCPUs, summing to 9.7 min.", "r²SCAN+rVV10 single point with band energies, 3 runs (78 atoms, 48 k-points, spin-polarised): from 98 s (bands at 31 k-points) to 2.5 min (bands at 55 k-points) on 16 vCPUs (Intel Xeon), summing to 6.0 min.", "Together these used 6.2 vCPU-hours."]}}